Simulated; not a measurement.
{"formula": "CaRh3Ge2", "space_group": "P6/mmm", "property": "electric field gradients and quadrupole couplings", "method": {"name": "r²SCAN", "program": "dft", "known_error": "In our tests on 74 crystals, 83 quadrupole couplings of various elements lay typically 10% from the measured ones, and within 25% four times in five, though small ones can be far off."}, "notes": ["The gradients are for atoms at rest. Vzz is the tensor's principal value of largest size. A coupling is the size of eQVzz/h, for the isotope's tabulated quadrupole moment Q (Stone, IAEA, INDC(NDS)-0833, 2021)."], "caution": "Some of these results are doubtful; see the notes after them.", "values": {"sites": {"Ca": {"Vzz_1e21_V_per_m2": 0.97, "asymmetry": 0.0, "Vzz_axis": "along c", "isotope": "43Ca", "quadrupole_coupling_size_MHz": 0.952, "highest_NQR_line_MHz": 0.204}, "Rh": {"Vzz_1e21_V_per_m2": 5.91, "asymmetry": 0.28}, "Ge": {"Vzz_1e21_V_per_m2": -9.58, "asymmetry": 0.0, "isotope": "73Ge", "quadrupole_coupling_size_MHz": 45.4, "highest_NQR_line_MHz": 7.57}}}, "structure": {"cell": {"a": 5.635, "c": 3.715}, "sites": [["Ca", "1a", 0, 0, 0], ["Rh", "3g", 0.5, 0, 0.5], ["Ge", "2c", "1/3", "2/3", 0]], "relaxed_in": "r²SCAN", "starting_structure": "a calculated one from the Open Quantum Materials Database"}, "ground_state": {"method": "r²SCAN", "program": "dft", "energy_above_hull_meV_per_atom": 11, "magnetic_order": "none"}, "notes_on_the_results": {"notes": ["At Rh and Ge, a coarser mesh of k-points may change the gradient by up to a quarter, or by 0.04 × 10²¹ V/m² where it is small.", "The remaining notes are on the crystal's structure and ground state.", "The crystal lies 11 meV per atom above another structure of this formula, one from our own calculations in space group Imma."]}, "run_times": {"this_property": ["r²SCAN single point with electric field gradients (6 atoms, 4,950 k-points): 13 s on 16 vCPUs (AMD EPYC).", "r²SCAN single point with electric field gradients (6 atoms, 2,448 k-points): 19 s on 4 vCPUs (AMD EPYC).", "Together these used 4.7 vCPU-minutes."]}}